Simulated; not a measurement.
{"subject": "Diffusion of one Al adatom on Au(100)", "series": ["Adatoms on Au(100), in which the adatom changes", "Al adatoms on metals' fcc (100) faces, in which the substrate's metal changes"], "substrate": "The cell has Au₈₀ and one adatom, in 11.60 × 11.60 Å at 90°, and is 23.7 Å high. It was cut from the fcc crystal (a = 4.101 Å in r²SCAN+rVV10), with close-packed rows along x, and its lowest 32 atoms are held. The clean slab was relaxed in each semilocal method, also from one random shake, which found nothing lower by over 0.02 eV. No other reconstruction was tried, whatever the real face does.", "method": {"r²SCAN+rVV10": "Plane-wave PAW in the DFT code, with a cutoff of 450 eV (the middle of a smooth one), 3 × 3 k-points centred on Γ, Gaussian smearing of 0.15 eV extrapolated to zero, and a dipole correction. Sites and saddles were run without spin, unless a test of each found a lower magnetic state. Each site and saddle is converged to 0.03 eV/Å on DFT's own forces, and each saddle's DFT curvature along its path is negative or nearly zero, unless a doubt says otherwise. Forces had an SCF tolerance of 1e-6 eV an atom, which is looser than the default. Each energy had the default, and the program's search for lower electronic states.", "PBEsol": "Converged in the same way at its own lattice constant (-0.4%), with a cutoff of 420 eV. r²SCAN+rVV10's points didn't give its barriers, so it had a search of its own, from those paths.", "RPBE": "Converged in the same way at its own lattice constant (+2.4%), with a cutoff of 420 eV. r²SCAN+rVV10's points didn't give its barriers, so it had a search of its own, from those paths.", "search": "The learned potential PET-MAD-S v1.6.0 and then PET-OMat-S v1.0.0, corrected to this case's 17 r²SCAN+rVV10 points, proposed the structures. From 5 unlike places it found 1 site and traced 1 path between sites, and 2 exchanges with one surface atom, of which DFT followed the lowest if it came within about 0.6 eV of the hops. Every energy here is DFT's, but which sites a saddle joins, and the stability of each point in other directions, rest on that corrected potential.", "left_out": "The energies have no zero-point or thermal part, and no spin–orbit coupling. The cell is neutral, and the surface has no defects but those named."}, "known_errors": ["Against 87 measured barriers on flat faces, mostly of metals, r²SCAN+rVV10's median error is 26% (0.08 eV), more often too high than too low, which misses our mark of 20%. Between cases that share an adatom or a substrate and differ by over 0.1 eV, it has the right order in 169 of 186 pairs, with a mean error of 47% of the mean difference. The measurements have errors too, and those of different laboratories sometimes differ severalfold. On the 67 that all three have, the median errors are 25% in r²SCAN+rVV10, 26% in PBEsol and 19% in RPBE.", "Against 26 measured adsorption energies of metal atoms, nearly all on metals, r²SCAN+rVV10's median error is 26% (0.53 eV; always guessing the measured median gives 15%), and it binds too strongly in 21. That misses our mark of 10%.", "A harder search from other starts, begun on another potential, was made for 24 random cases of this sort. It changed none of 31 barriers by over 0.03 eV, and 2 more had a value in only one of the searches. Rearranged structures are only met by chance, and it met one over 0.1 eV below the usual search's lowest in 1 of those cases. In one its lowest site was 1.6 eV (20%) higher.", "In 15 random cases on flat metals, two more layers with a finer k-mesh and more vacuum changed barriers by a mean of 0.01 eV (2% of their mean size) and at most 0.03 eV, and adsorption energies by a mean of 0.04 eV (1% or less of their mean size) and at most 0.14 eV. In 1 case the larger cell gave no barrier. In one more the two cells' lowest sites were unlike structures, 2.8 eV apart.", "In 11 random cases on flat metals, a wider cell changed barriers by a mean of 0.01 eV (3% of their mean size) and at most 0.07 eV, and adsorption energies by a mean of 0.04 eV (1% of their mean size) and at most 0.11 eV. In one more the two cells' lowest sites were unlike structures, 1.1 eV apart."], "meanings": "An adsorption energy is from the clean slab and the free atom, and is negative where the atom binds. A barrier for hopping is the highest saddle on the lowest route that was found from the adatom's lowest site to a copy of it, less that site's energy. A structure counts as rearranged, and not as a site, if an atom of the slab has left its place, or if the adatom lies over 2 Å below where it would touch the slab from above (by covalent radii). In an exchange the adatom takes a surface atom's place, and that atom becomes the adatom. Its barrier also counts from the lowest site.", "doubts": ["Some of these results are doubtful; see the notes after them."], "energies_eV": {"barrier for hopping, in the easiest direction": {"r²SCAN+rVV10": 0.873, "PBEsol": 0.91, "RPBE": 0.835}, "barrier for exchange with a surface atom": {"r²SCAN+rVV10": 0.113, "PBEsol": 0.152, "RPBE": 0.007}, "adsorption energy": {"r²SCAN+rVV10": -4.454, "PBEsol": -4.581, "RPBE": -3.757}}, "agreement_between_methods": ["The barrier for hopping spans 0.075 eV among these 3 methods, or 9% of their mean size.", "The adsorption energy spans 0.824 eV among these 3 methods, or 19% of their mean size.", "Of the easiest hop and exchange, exchange is lower in r²SCAN+rVV10, PBEsol and RPBE.", "They agree on the sign of each energy that more than one of them gives."], "rates_per_second": {"about": "At 25, 100, 250 and 400 °C, for crossing one copy of that saddle from the site that its barrier counts from, by transition-state theory with no tunnelling or recrossing. Every method takes r²SCAN+rVV10's prefactors, which treat the adatom alone, on a held slab, as a quantum harmonic oscillator. The prefactors haven't been checked against measurements, and an error of 0.1 eV in a barrier changes a rate 49-fold at 25 °C and 5.6-fold at 400 °C.", "hopping, in the easiest direction": {"prefactor": "7.5e12, 7.3e12, 7.2e12, 7.1e12 (from vibrations of 5.8, 8.2 and 8.3 THz at the site, and 7.3 and 7.7 THz across the saddle)", "r²SCAN+rVV10": "1.3e-2, 1.2e1, 2.8e4, 2.1e6", "PBEsol": "3.1e-3, 3.7e0, 1.2e4, 1.1e6", "RPBE": "5.7e-2, 3.9e1, 6.5e4, 4.0e6", "fastest_over_slowest": "19, 10, 5.3, 3.6"}, "exchange with a surface atom": {"prefactor": "7.5e12, 7.3e12, 7.2e12, 7.1e12 (assumed to be that for hopping in the easiest direction, so these rates may be tenfold off or more)", "note": "The barrier is under 3 kT from 25 °C in RPBE, and from 250 °C in r²SCAN+rVV10, and from 400 °C in PBEsol. The motion is then no longer by separate hops, and the rate is only a scale.", "r²SCAN+rVV10": "9.2e10, 2.2e11, 5.8e11, 1.0e12", "PBEsol": "2.0e10, 6.5e10, 2.5e11, 5.2e11", "RPBE": "5.7e12, 5.9e12, 6.1e12, 6.3e12", "fastest_over_slowest": "2.8e2, 91, 25, 12"}}, "routes_in_r²SCAN+rVV10": {"barrier for hopping, in the easiest direction": "Routes of this height span the whole plane. On the corrected potential one of them has 1 move, of 2.9 Å, and advances by (0.0, -2.9) Å.", "barrier for exchange with a surface atom": "On the corrected potential the Au atom that is pushed out ends 3.6 Å from where the adatom was."}, "sites_and_saddles_in_r²SCAN+rVV10": {"lowest site": {"place": "a fourfold hollow", "nearest_neighbours_A": "4 Au at 2.47", "height_over_the_clean_slab's_outermost_atom_A": 1.17, "most_displaced_atom_of_the_slab": "Au, by 0.22 Å", "adatom's_Bader_charge_e": 1.67, "adatom's_Hirshfeld_moment_muB": 0.0, "change_in_the_work_function_eV": -0.15, "atoms_around_the_adatom_A": "Al 0.00 0.00 0.00; Au -1.58 1.58 -1.05; Au -1.58 -1.58 -1.05; Au 1.58 -1.58 -1.05; Au 1.58 1.58 -1.06; Au 0.00 0.00 -3.16"}, "saddle of the hop": {"energy_over_the_lowest_site_eV": 0.873, "place": "a bridge", "nearest_neighbours_A": "2 Au at 2.41", "height_over_the_clean_slab's_outermost_atom_A": 1.8, "most_displaced_atom_of_the_slab": "Au, by 0.23 Å", "adatom's_Bader_charge_e": 1.19, "adatom's_Hirshfeld_moment_muB": 0.0, "change_in_the_work_function_eV": -0.25, "adatom's_rough_share_of_the_motion_along_the_path": 0.94, "atoms_around_the_adatom_A": "Al 0.00 0.00 0.00; Au 0.00 1.67 -1.74; Au 0.00 -1.66 -1.75; Au 2.88 -1.46 -1.79; Au 2.88 1.46 -1.79; Au -2.88 1.46 -1.79; Au -2.88 -1.46 -1.80; Au 1.42 0.00 -3.80; Au -1.42 0.00 -3.81"}, "saddle of the exchange": {"energy_over_the_lowest_site_eV": 0.113, "nearest_neighbours_A": "1 Au at 2.41, 2 Au at 2.50, 1 Au at 2.62", "height_over_the_clean_slab's_outermost_atom_A": 0.24, "most_displaced_atom_of_the_slab": "Au, by 1.87 Å, with its neighbours 1 Al at 2.41, 2 Au at 2.66, 1 Au at 2.89 Å", "adatom's_Bader_charge_e": 1.94, "adatom's_Hirshfeld_moment_muB": 0.0, "change_in_the_work_function_eV": -0.05, "adatom's_rough_share_of_the_motion_along_the_path": 0.69, "atoms_around_the_adatom_A": "Al 0.00 0.00 0.00; Au -1.56 -1.56 0.97; Au -0.58 2.42 -0.20; Au 2.42 -0.59 -0.20; Au 0.88 0.88 -2.31; Au -1.95 0.83 -2.15; Au 0.84 -1.96 -2.16; Au 2.32 2.32 -0.24; Au -1.99 -1.99 -2.21; Au -3.65 -0.41 -0.20; Au -0.41 -3.66 -0.20"}, "end of the exchange": {"energy_over_the_lowest_site_eV": 0.1, "nearest_neighbours_A": "1 Au at 2.42, 2 Au at 2.57, 1 Au at 2.62, 2 Au at 2.77", "height_over_the_clean_slab's_outermost_atom_A": -0.03, "most_displaced_atom_of_the_slab": "Au, by 2.04 Å, with its neighbours 1 Al at 2.42, 2 Au at 2.68, 1 Au at 2.84 Å", "place": "in the place of the atom that it pushed out", "adatom's_Bader_charge_e": 1.96, "adatom's_Hirshfeld_moment_muB": 0.0, "change_in_the_work_function_eV": -0.06, "atoms_around_the_adatom_A": "Al 0.00 0.00 0.00; Au -1.45 -1.45 1.29; Au -0.31 2.55 0.03; Au 2.55 -0.31 0.03; Au 1.13 1.13 -2.08; Au 1.03 -1.74 -1.90; Au -1.74 1.03 -1.90; Au -1.78 -1.78 -1.94; Au -3.47 -0.18 0.09; Au -0.18 -3.47 0.09; Au 2.58 2.58 0.02; Au -0.34 -0.34 -4.05; Au 2.63 -3.23 0.02; Au -3.23 2.63 0.02"}}, "in_the_other_searches": {"PBEsol": {"lowest site": {"place": "a fourfold hollow", "nearest_neighbours_A": "4 Au at 2.47", "size_of_the_adatom's_moment_muB": 0.0}, "saddle of the easiest hop": {"place": "a bridge", "nearest_neighbours_A": "2 Au at 2.41", "size_of_the_adatom's_moment_muB": 0.0}}, "RPBE": {"lowest site": {"place": "a fourfold hollow", "nearest_neighbours_A": "4 Au at 2.49, 1 Au at 2.91", "size_of_the_adatom's_moment_muB": 0.0}, "saddle of the easiest hop": {"place": "a bridge", "nearest_neighbours_A": "2 Au at 2.45", "size_of_the_adatom's_moment_muB": 0.0}}}, "clean_surface": {"work_function_eV": {"r²SCAN+rVV10": 5.12, "PBEsol": 5.16, "RPBE": 4.89}, "top_layer's_d_band_centre_from_the_Fermi_level_eV": {"r²SCAN+rVV10": {"Au": -3.55}}}, "free_atom": {"moment_muB": {"r²SCAN+rVV10": 1.0, "PBEsol": 1.0, "RPBE": 1.0}}, "notes_on_the_results": {"doubts": ["The separate search in RPBE gave a lower barrier for exchange with a surface atom. Its saddle isn't quite r²SCAN+rVV10's, so the difference may be a missed path's, and not the functional's."]}, "run_times": ["r²SCAN+rVV10 relaxation of a bulk metal in the DFT code (1 atoms): 8 s on 8 vCPUs (AMD EPYC).", "r²SCAN+rVV10 relaxation of a clean slab (80 atoms): 464 s on 16 vCPUs (AMD EPYC).", "search for sites and paths on the learned potential PET-MAD-S v1.6.0 (81 atoms): 225 s on 8 vCPUs (AMD EPYC).", "r²SCAN+rVV10 single points that steer the search in the DFT code, 2 runs (81 atoms): 14 to 17 s each on one H100.", "search for sites and paths on the learned potential PET-OMat-S v1.0.0, corrected to the DFT points so far, 6 runs (81 atoms): 121 to 226 s each on 8 vCPUs (AMD EPYC, Intel Xeon).", "r²SCAN+rVV10 points that settle a minimum, and its search for lower states, in the DFT code, 2 runs (81 atoms): 45 to 49 s each on one H100.", "r²SCAN+rVV10 points that settle a saddle, and its search for lower states, in the DFT code, 3 runs (81 atoms): 50 to 54 s each on one H100.", "r²SCAN+rVV10 single point of a clean slab, with the search for lower states, in the DFT code (80 atoms): 709 s on 16 vCPUs (Intel Xeon).", "r²SCAN+rVV10 states of a free atom in the DFT code (1 atoms): 222 s on 8 vCPUs (AMD EPYC).", "r²SCAN+rVV10 single points for the adatom's vibrations in the DFT code, 2 runs (81 atoms): 24 to 28 s each on one H100.", "PBEsol relaxation of a bulk metal in the DFT code (1 atoms): 7 s on 8 vCPUs (AMD EPYC).", "PBEsol relaxation of a clean slab, 2 runs (80 atoms): 29 to 380 s each on 16 vCPUs (AMD EPYC, Intel Xeon).", "PBEsol single point of a clean slab, with the search for lower states, in the DFT code (80 atoms): 315 s on 16 vCPUs (Intel Xeon).", "PBEsol states of a free atom in the DFT code (1 atoms): 65 s on 8 vCPUs (AMD EPYC).", "PBEsol points that settle a minimum, and its search for lower states, in the DFT code, 2 runs (81 atoms): 29 to 34 s each on one H100.", "PBEsol points that settle a saddle, and its search for lower states, in the DFT code, 3 runs (81 atoms): 32 to 40 s each on one H100.", "PBEsol single points that steer the search in the DFT code (81 atoms): 16 s on one H100.", "search for sites and paths on the learned potential PET-OMAD-S v1.0.0, corrected to the DFT points so far, 2 runs (81 atoms): 81 to 135 s each on 8 vCPUs (AMD EPYC, Intel Xeon).", "RPBE relaxation of a bulk metal in the DFT code (1 atoms): 7 s on 8 vCPUs (AMD EPYC).", "RPBE relaxation of a clean slab, 2 runs (80 atoms): 28 to 1,158 s each on 16 vCPUs (AMD EPYC, Intel Xeon).", "RPBE single point of a clean slab, with the search for lower states, in the DFT code (80 atoms): 595 s on 16 vCPUs (Intel Xeon).", "RPBE states of a free atom in the DFT code (1 atoms): 41 s on 8 vCPUs (AMD EPYC).", "RPBE points that settle a minimum, and its search for lower states, in the DFT code, 2 runs (81 atoms): 31 to 37 s each on one H100.", "RPBE points that settle a saddle, and its search for lower states, in the DFT code, 3 runs (81 atoms): 38 to 50 s each on one H100.", "RPBE single points that steer the search in the DFT code (81 atoms): 13 s on one H100."]}